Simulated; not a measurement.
{"formula": "Rb4PbBr6", "space_group": "R-3c", "property": "spin–orbit splittings at the band edges", "method": {"name": "r²SCAN with spin–orbit coupling", "program": "dft", "known_error": "In our tests on 11 semiconductors with no atom heavier than tellurium, r²SCAN's split-off energies were typically 5% under the measured ones (in Carrier and Wei, arXiv:cond-mat/0403409), while its gaps are usually too narrow, and its spin splittings have had only one test against measurement (Sakano et al., arXiv:1205.3005)."}, "notes": ["The bands, and so the gap, were made self-consistent with spin–orbit coupling, with no atom moved.", "The crystal has an inversion, which with time reversal keeps every level twofold, so no band's spins are split.", "Coordinates of k are in the reciprocal axes of the conventional cell.", "The remaining notes are on the crystal's structure and ground state.", "Without spin–orbit coupling, the gap in r²SCAN+rVV10 of a halide of Tl or Pb is typically about 10% too narrow.", "With spin–orbit coupling a gap in r²SCAN+rVV10 is usually too narrow, so it needn't be nearer the real one than the gap without."], "values": {"r²SCAN_gap_without_the_coupling_eV": 4.31, "r²SCAN_gap_with_the_coupling_eV": 3.44, "valence_top_at": "zone-boundary point k = (0, 0, 1.5)", "conduction_bottom_at": "near k = (0, 0, 1.25)", "valence_spin_splitting_meV": 0, "valence_spin_splitting_coefficient_α_eV_Å": 0, "conduction_spin_splitting_meV": 0, "conduction_spin_splitting_coefficient_α_eV_Å": 0}, "structure": {"cell": {"a": 13.19, "c": 16.374}, "sites": [["Rb", "6a", 0, 0, 0.25], ["Rb", "18e", 0.3823, 0, 0.25], ["Pb", "6b", 0, 0, 0], ["Br", "36f", 0.0338, 0.2004, 0.3931]], "relaxed_in": "r²SCAN+rVV10", "starting_structure": "a measured one from the Crystallography Open Database"}, "ground_state": {"method": "r²SCAN+rVV10", "program": "dft", "energy_above_hull_meV_per_atom": 0, "magnetic_order": "none"}, "notes_on_the_results": {"notes": ["Without the coupling, neither edge is a threefold level that lies clear of the other bands, so no split-off energy is given."]}, "run_times": {"this_property": ["r²SCAN single point, 2 runs (22 atoms): 13 s (3×3×3 k-mesh) and 21 s (54 k-points) on 4 vCPUs (AMD EPYC).", "r²SCAN single point with band energies, 2 runs (22 atoms, 3×3×3 k-mesh): 10 s (bands at 24 k-points) and 11 s (bands at 14 k-points) on 16 vCPUs (AMD EPYC).", "r²SCAN+SOC single point with band energies (22 atoms, 3×3×3 k-mesh, with a search for the band edges over many further k-points): 19 s on 16 vCPUs (AMD EPYC).", "Together these used 13 vCPU-minutes."]}}